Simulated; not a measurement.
{"formula": "Sr3Al2Ge2", "space_group": "Immm", "property": "phonon-limited electrical resistivity", "method": {"name": "Harmonic phonons and their coupling to the electrons by linear response in r²SCAN, without spin–orbit coupling, and then the Boltzmann equation, whose result our own script scales to the converged plasma energy", "program": "dft", "known_error": "In our tests it gave 0.35 to 1.6 times the measured resistivities of 37 compounds, and typically 0.85 times."}, "notes": ["The mesh of phonons stands for a supercell 13 Å wide. The electrons' smearing of 0.4 eV, with which the phonons were calculated, can hide a weak charge-density wave. For the sums over the Fermi surface, the phonons and their coupling were interpolated onto a much denser mesh.", "The resistivity that is given without an axis is the inverse of the conductivity's mean over directions, the mean free path is a mean too, and the plasma energy a root mean square.", "In our tests on 20 superconductors, λ in r²SCAN was typically 1.5 times the value inferred from experiment."], "caution": "Some of these results are doubtful; see the notes after them.", "structure": {"cell": {"a": 4.234, "b": 4.87, "c": 19.234}, "sites": [["Sr", "2a", 0, 0, 0], ["Sr", "4j", 0.5, 0, 0.1844], ["Al", "4i", 0, 0, 0.4336], ["Ge", "4j", 0.5, 0, 0.3595]], "relaxed_in": "r²SCAN", "starting_structure": "a calculated one from the Materials Project"}, "values": {"resistivity_300K_microohm_cm": 65, "resistivity_by_axis_300K_microohm_cm": {"a": 39, "b": 52, "c": 640}, "resistivity_rise_300K_percent_per_K": 0.36, "resistivity_77K_microohm_cm": 10, "resistivity_of_8nm_wire_along_best_of_three_axes_300K_microohm_cm": 57, "current_weighted_mean_free_path_300K_nm": 7.7, "drude_lifetime_300K_fs": 14, "electronic_thermal_conductivity_by_wiedemann_franz_300K_W_per_m_K": 11, "plasma_energy_eV": 2.3, "plasma_energy_by_axis_eV": {"a": 3.0, "b": 2.6, "c": 0.73}, "root_mean_square_fermi_speed_1e6_m_per_s": 0.47, "states_of_both_spins_at_fermi_level_per_eV_per_atom": 0.27, "electron_phonon_coupling_lambda": 0.29, "transport_electron_phonon_coupling": 0.31, "phonon_energy_below_which_half_of_the_transport_coupling_lies_meV": 16, "phonon_energy_below_which_half_of_the_resistivity_at_77K_lies_meV": 14}, "ground_state": {"method": "r²SCAN", "program": "dft", "energy_above_hull_meV_per_atom": 0, "magnetic_order": "none"}, "notes_on_the_results": {"notes": ["In μΩ cm, the resistivity is 1207 times the transport coupling, λ_tr, over the square of the plasma energy in eV, times 0.96 for how fully 300 K excites the phonons, and times 1.00 for the rest: the current favours the states that scatter least, and the bands change within kT of the Fermi level. The rise with temperature and the value at 77 K are by Ziman's formula, which at 77 K lay 10 to 80% above the full Boltzmann equation in our tests.", "The wire is a square one along a, the best of three directions at right angles, whose walls scatter every electron diffusely. Wires in other directions may differ: in our two tests on cubic metals, they gave up to 7% more in NiAl, and about twice as much in ReO₃.", "The mean free path isn't scaled to the converged plasma energy, and its convergence with the mesh for the Fermi surface wasn't checked. With an eighth of the points on the mesh for the Fermi surface, the resistivity comes out 1% higher, and changes by up to 3% along single directions, and the wire's differs by 2%. The full mesh's density of states is within 3% of the converged one. The phonons' own mesh wasn't refined. The phonons were calculated directly at none of the wavevectors that would double the primitive cell, so an instability there could be missed."]}, "run_times": {"this_property": ["r²SCAN single point, 2 runs (7 atoms): 6 s (48 k-points) and 19 s (480 k-points) on 4 vCPUs (AMD EPYC).", "r²SCAN relaxation (7 atoms, 240 k-points, 3 steps): 6 s on 16 vCPUs (AMD EPYC).", "r²SCAN DFPT electron–phonon coupling with its ground state, Boltzmann resistivity and Eliashberg equations (7 atoms, 243 k-points, 9-point q-mesh, 4,608-point fine k- and q-mesh): 30 min on 60 vCPUs (AMD EPYC).", "Together these used 30 vCPU-hours."]}}